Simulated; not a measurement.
{"formula": "Cd3O2S", "space_group": "Cc", "property": "point defect", "of": {"defect": "N on O's site", "site": ["O", "4a", 0.4116, 0.2587, 0.6427]}, "method": {"name": "r²SCAN supercell at one k-point, searched from several starting structures in PBEsol, corrected for its size, and set against HSE06's band edges", "program": "VASP 6.6.1, with our DFT code for the band edges and the permittivity, and pydefect 0.10.1 for the correction", "known_error": "Twenty-four acceptors' levels were 0.26 eV from measured ones on average, and mostly too deep; formation energies were 0.5 eV off for Schottky and Frenkel pairs, nearly all in halides, and a like calculation of neutral oxygen vacancies was 0.8 eV off."}, "notes": ["The remaining notes are on the crystal's structure and ground state.", "The gap of an oxide of Zn, Cd, In or tetravalent Sn in r²SCAN is often half the real one."], "caution": "Some of these results are doubtful; see the notes after them.", "structure": {"cell": {"a": 6.493, "b": 11.371, "c": 6.449, "beta": 108.76}, "sites": [["Cd", "4a", 0, 0.0804, 0], ["Cd", "4a", 0.0561, 0.2263, 0.5059], ["Cd", "4a", 0.0568, 0.3956, 0.0427], ["O", "4a", 0.4116, 0.2587, 0.6427], ["O", "4a", 0.4101, 0.4185, 0.1387], ["S", "4a", 0.4112, 0.0903, 0.1324]], "relaxed_in": "r²SCAN", "starting_structure": "a calculated one from the Alexandria database"}, "values": {"host_band_gap_eV": 1.14, "stable_charges": [0], "further_charges_may_be_stable": true, "transition_levels": [], "formation_energy_with_fermi_level_at_valence_band_top_eV": {"+1": 3.05, "0": 2.94, "-1": 4.18}, "formation_energy_with_fermi_level_in_mid_gap_eV": 2.94, "growth_for_these_energies": {"favours_the_defect": "most", "chemical_potentials_from_elements_at_0_K_eV": {"N": -1.03, "O": -2.51}, "in_equilibrium_with": ["the phases into which the crystal would decompose, in its place", "elemental Cd", "N₂ gas at 1000 K and 1 bar", "solid CdO from the Materials Project"]}, "unpaired_electrons": {"0": 1}}, "ground_state": {"method": "r²SCAN", "program": "our DFT code", "energy_above_hull_meV_per_atom": 88, "magnetic_order": "none"}, "notes_on_the_results": {"notes": ["Charges from +1 to −1 were calculated, in a supercell of 48 atoms whose images lie 9.9 Å apart. There, at one mean-value k-point, away from Γ, VASP relaxed eleven defect structures with PBEsol, and then, with r²SCAN, the best at each charge that the defect held. A relaxation stops, often at its first step in the second functional, once it is predicted to gain under 4 meV more in the first or 8 meV in the second, and that gain is counted. One that runs out of steps may have up to 50 meV left. The size correction (after Kumagai and Oba) uses a static permittivity of 10.9 to 11.1 by axis, from our DFT code's perturbation theory with r²SCAN. That functional gives this crystal a direct gap of only 0.42 eV, so the permittivity is a rough one, from a coarse k-mesh that avoids the points of high symmetry. Of two sites it is on the one that is lowest at a charge of −1, by 0.00 eV in PBEsol. Its other charges were started only there, and on another site its levels may differ.", "Aligned by the mean electrostatic potential, HSE06's valence-band top lies 0.50 eV below r²SCAN's, and its conduction-band bottom 0.24 eV above r²SCAN's, whose gap is 0.41 eV with the supercell's settings. Unless it is said below, a deep level stays put while those edges move, so its depth changes by that edge's shift.", "The defect is neutral at every Fermi level, with no level in the gap. No positive state was found to be stable in the gap (though the crossing (+1/0) lies only 0.11 eV inside the valence band). No negative state was found to be stable in the gap (though the crossing (0/−1) lies only 0.10 eV inside the conduction band).", "At a charge of 0, with one unpaired electron and 66% of the atoms' spin on one N, it has 4 Cd at 2.20 to 2.24 Å, where O had 4 Cd at 2.19 to 2.23 Å.", "These energies put the crystal 88 meV per atom above its competing phases of other formulas, so it is taken as level with them, which narrows the chemical potentials' range or fixes them.", "N₂ and O₂ are taken as no richer than at 1000 K and 1 bar, and all else is at 0 K. No growth is in equilibrium with so unstable a crystal. Its own atoms' chemical potentials are on average 0.09 eV higher than those that are used, and one element's may be many times that, which would shift the formation energies, but not the levels.", "At a charge of +1, where it isn't stable, the last carriers may be the band's own, which only so small a cell holds near the defect. By a count of its electrons this N is a single acceptor, with a closed shell at a charge of −1. That misses being stable by no more than this method can err, so it may well be stable. In our runs such a defect very seldom keeps an odd electron at every Fermi level, so another stable charge and its level may well have been missed. Only the nearest neighbours are listed, so longer bonds may be left out."]}, "run_times": {"this_property": ["Our DFT code, r²SCAN single point (12 atoms, 36 k-points): 7 s on 4 vCPUs (AMD EPYC 9R45).", "Our DFT code, HSE06 single point (12 atoms, 80 k-points): 84 s on 16 vCPUs (Intel Xeon).", "Our DFT code, r²SCAN single point with band energies (12 atoms, 100 k-points, bands at 4 k-points): 21 s on 4 vCPUs (Intel Xeon 6975P-C).", "Our DFT code, r²SCAN DFPT permittivity and Born charges with their ground state (12 atoms, 36 k-points): 15 min on 4 vCPUs (Intel Xeon Platinum 8488C).", "Our DFT code, r²SCAN DFPT Γ-point phonons with their ground state (12 atoms, 36 k-points): 75 min on 4 vCPUs (Intel Xeon 6975P-C).", "pydefect, finite-size charge corrections, 11 runs: 2 to 4 s each on 4 vCPUs (Intel Xeon), summing to 29 s.", "Its runs, timed or not, include those on the perfect crystal, and any on an element, but not those behind its hull of competing phases."]}}